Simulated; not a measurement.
{"formula": "Rb3Ag2NiCl9", "space_group": "P-3m1", "property": "magnetic ground state among collinear orders", "method": {"name": "r²SCAN+U+rVV10 (U = 2.4 eV on Ni)", "program": "dft", "known_error": "On oxides and halides with a U in our tests, it told rightly whether a magnet has a net moment or is an antiferromagnet in 158 of 184, missed measured ordered moments by 0.3 μB on average, and gave an order to 10 of 11 that really have none. Its competing phases and elements may have used any of our builds. Put on one zero, their energies agreed within 0.13 meV per atom in nine of ten, but about one magnetic run in fifty ended in another state."}, "notes": ["The moments are spins alone, and a site's is that within a sphere whose radius is about 0.4 of its atom's shortest bond."], "caution": "Some of these results are doubtful; see the notes after them.", "values": {"magnetic_order": "antiferromagnetic", "kind_of_order_is_decided_in_this_method": true, "net_moment_μB_per_formula_unit": 0.0, "site_moments_μB": {"Ag": [0.1, -0.1], "Ni": [1.57, -1.57]}, "list_of_orders": [{"order": "the ground state's order (spins opposed in none of the Ni–Ni pairs at 7.04 Å and all at 8.64 Å)", "energy_meV_per_magnetic_atom": -35}, {"order": "spins opposed in 2/3 of the Ni–Ni pairs at 7.04 Å and none at 8.64 Å", "energy_meV_per_magnetic_atom": -10.0}, {"order": "parallel spins", "energy_meV_per_magnetic_atom": 0}, {"order": "spins opposed in 2/3 of the Ni–Ni pairs at 7.04 Å and all at 8.64 Å", "energy_meV_per_magnetic_atom": 6.1}]}, "structure": {"cell": {"a": 7.04, "c": 8.64}, "sites": [["Rb", "1a", 0, 0, 0], ["Rb", "2d", "1/3", "2/3", 0.3371], ["Ag", "2d", "1/3", "2/3", 0.8283], ["Ni", "1b", 0, 0, 0.5], ["Cl", "3e", 0.5, 0, 0], ["Cl", "6i", 0.1598, 0.8402, 0.66]], "relaxed_in": "r²SCAN+U+rVV10 (U = 2.4 eV on Ni)", "starting_structure": "a calculated one from the Alexandria database"}, "ground_state": {"method": "r²SCAN+U+rVV10", "program": "dft", "energy_above_hull_meV_per_atom": 32}, "notes_on_the_results": {"notes": ["By their coarse meshes of k-points, the list's energies can be several meV off.", "Spins are parallel out to 7.04 Å, and opposed in all of the Ni–Ni pairs at 8.64 Å and in all at 11.14 Å. The spins form alternating (001) layers, 8.6 Å apart. With its spins parallel, the net moment is 1.17 μB per formula unit, which counts the spin outside the spheres too.", "This is the lowest state found from 11 collinear starts. The list's distances and energies, per Ni, are from rougher runs with fewer k-points, on the structure relaxed from parallel spins. With the full k-points, and relaxed only where that promised a gain, this state lies 30 meV per Ni below parallel spins. Relaxing this order promised next to no gain, so its structure is the one to which the parallel start relaxed. The list leaves out the state without moments, which lies at +974.", "The electrons with a U may settle in several states, and this is the lowest that a search found in this cell.", "The ground state's Fermi level lies about 0.5 eV below a gap of about 1.6 eV, with 4 holes between them for every 30 atoms.", "The crystal comes out as a metal with its U, which suits insulators: a U favours moments, and an order of charges or orbitals that would open a gap can be missed."]}}